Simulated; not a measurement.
{"formula": "CrSn2", "space_group": "Fddd", "property": "magnetic moments under pressure", "method": {"name": "r²SCAN, from cells of slightly less and more volume with the shape and atoms relaxed, at 0 K", "program": "dft", "known_error": "In our tests of r²SCAN on three strongly magnetic metals, the net moment's fall with pressure was within 12% of the measured one in two of them, but three times too small in YFe₂, and in 29 crystals whose d ln m/d ln V was 1 or more, another meta-GGA found no magnetic order in half, and typically differed by a factor of two in the rest."}, "notes": ["r²SCAN can give V, Cr or Mn moments that are too large, or that the real metal lacks, and may then make it far too soft. In one test, on ten metals in which a third or more of the atoms were of those elements and had at least 1 μB, three bulk moduli were 24 to 43% below the measured ones, and the rest within 18%.", "The values leave out spin–orbit coupling.", "The remaining notes are on the crystal's structure and ground state.", "A real form can lie above another if it is made at high pressure or temperature. DFT can also misrank two forms, as r²SCAN puts rutile above anatase, and hcp Co above bcc.", "r²SCAN puts the magnetic metals Cr, Fe and Co too low in energy beside many of their compounds, so one that has been made can seem unstable, most of all where that element is among its competing phases. r²SCAN puts grey tin, the reference for Sn, about 0.1 eV per atom too far below white tin, the metal (against the real difference in Mehl et al., arXiv:2010.07168). So a metal's formation energy can be about 0.1 eV too high for each Sn atom, as our fit to measured intermetallics also finds, with a wide scatter. That changes its energy above the hull only where elemental Sn is a competing phase.", "r²SCAN can give a metal moments that are too large, or that the real one lacks, and can choose the wrong order.", "r²SCAN's large moments on Cr made several metals' volumes over 5% too large in our tests."], "caution": "The crystal's structure or ground state is in some doubt; see the notes after the results.", "structure": {"origin_choice": 2, "cell": {"a": 5.62, "b": 9.803, "c": 18.782}, "sites": [["Cr", "16g", 0.125, 0.125, 0.2527], ["Sn", "16f", 0.125, 0.2907, 0.125], ["Sn", "16g", 0.125, 0.125, 0.5418]], "relaxed_in": "r²SCAN", "starting_structure": "a measured one from the Crystallography Open Database"}, "values": {"log_moment_slope_with_log_volume": 0.91, "hydrostatic_bulk_modulus_GPa": 55.5}, "ground_state": {"method": "r²SCAN", "program": "dft", "energy_above_hull_meV_per_atom": 119, "magnetic_order": "antiferromagnetic"}, "notes_on_the_results": {"notes": ["With 2% less and more volume (steps of 0.02 in ln V), and the shape and atoms relaxed, in the same magnetic order, the pressure changes by +1.17 and −1.06 GPa, which is a bulk modulus of 55.5 GPa. Each 1% of volume changes a by 0.44%, b by 0.33% and c by 0.23%.", "The integral of the spin density's size, which is 1.34 μB per atom, changes by −1.90% when squeezed and by +1.76% when stretched, so d ln m/d ln V is 0.91.", "The remaining notes are on the crystal's structure and ground state.", "Its volume ends 10% larger than in the measured structure from which it began, which is beyond the usual error.", "Another structure of this formula, one built by analogy in space group I4/mcm, lies 41 meV per atom below the crystal.", "In its magnetic order, a distortion strains the crystal by up to 0.9% and shifts atoms by up to 0.09 Å, which is averaged out in the structure that is given."]}, "run_times": {"this_property": ["r²SCAN relaxation in a fixed cell, 9 runs (24 atoms, 180 k-points, spin-polarised): from 6.8 min (2 steps) to 12 min (3 steps) on 16 vCPUs (AMD EPYC), summing to 86 min."]}}